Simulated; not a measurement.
{"material": "amorphous As₂₉Se₇₁", "nominal_atomic_percent": {"As": 29.0, "Se": 71.0}, "how_its_cells_were_made": "A learned potential (a NEP) cooled 6 melts of about 100 atoms (starting temperature 1200 K) at 0.7 K/ps, under 0.3 GPa, and another, PET-MAD, annealed them. VASP, in r²SCAN+rVV10 without spin, then relaxed each glass's atoms and volume at 0 K. The melts were cooled under a load, which was chosen to bring six trial glasses near their measured densities. So fast a quench leaves more disorder than a real glass has, and the composition may really crystallise or unmix.", "cell": "Number 1 of 6. One cell's values scatter about the glass's.", "atoms_in_the_cell": {"As": 28, "Se": 69}, "structure": {"method": "A learned potential's quench, last relaxed in r²SCAN+rVV10 by our DFT code.", "cubic_cell_side_angstrom": 14.269, "positions_angstrom": {"As": [[8.8, 2.05, 2.51], [3.15, 1.11, 10.21], [2.7, 8.76, 5.46], [13.21, 4.6, 8.86], [10.18, 12.53, 12.54], [2.63, 5.0, 4.82], [12.5, 1.36, 7.64], [11.96, 12.68, 2.71], [6.93, 9.32, 2.71], [2.32, 13.79, 5.43], [13.77, 1.43, 1.91], [10.33, 11.71, 5.67], [7.04, 6.77, 0.27], [13.18, 13.62, 10.73], [5.58, 4.23, 10.2], [1.79, 2.45, 7.27], [5.39, 10.11, 12.99], [14.21, 9.12, 2.09], [9.1, 4.84, 8.78], [2.42, 5.86, 9.34], [14.16, 6.11, 3.04], [2.79, 8.42, 11.98], [0.35, 2.82, 13.23], [10.96, 6.9, 11.02], [8.98, 5.34, 3.07], [8.07, 1.14, 12.02], [5.44, 13.34, 12.2], [9.94, 8.27, 4.18]], "Se": [[8.23, 10.07, 14.23], [9.57, 13.96, 10.74], [0.46, 4.45, 6.96], [12.13, 11.59, 11.41], [3.76, 3.39, 6.26], [0.43, 5.4, 10.61], [4.47, 9.7, 10.8], [2.59, 13.07, 9.77], [4.2, 1.11, 12.38], [12.01, 13.36, 5.06], [7.12, 12.51, 7.34], [9.21, 5.79, 0.69], [9.88, 3.47, 6.81], [4.17, 12.04, 13.76], [9.02, 10.47, 12.05], [0.06, 10.15, 14.17], [2.61, 9.54, 7.78], [11.63, 9.97, 4.61], [5.68, 4.79, 14.17], [10.09, 10.1, 1.42], [13.37, 2.36, 9.68], [3.47, 14.15, 3.33], [6.22, 7.02, 2.57], [3.99, 6.74, 5.75], [4.91, 1.01, 8.51], [7.25, 13.91, 13.72], [2.73, 2.88, 1.68], [8.74, 0.68, 4.54], [0.99, 11.99, 4.55], [14.0, 8.41, 12.66], [13.97, 7.31, 5.18], [7.2, 3.74, 3.21], [10.29, 7.16, 6.34], [13.09, 3.46, 0.7], [0.78, 1.38, 5.33], [10.08, 1.37, 7.88], [9.14, 9.78, 8.26], [1.7, 7.42, 2.11], [3.53, 6.18, 11.49], [11.0, 2.9, 11.68], [0.81, 0.68, 0.05], [0.66, 12.66, 2.35], [5.35, 0.94, 4.21], [7.88, 9.34, 4.91], [9.55, 12.21, 2.39], [7.02, 13.51, 3.94], [6.87, 4.17, 12.25], [11.61, 0.43, 1.51], [13.28, 13.43, 8.29], [7.47, 6.13, 7.54], [12.15, 5.87, 5.7], [4.0, 8.49, 14.09], [4.91, 13.12, 7.43], [12.55, 7.39, 1.74], [2.35, 4.01, 13.87], [1.01, 12.56, 11.38], [8.73, 6.98, 11.32], [1.3, 7.98, 8.96], [9.59, 2.25, 13.51], [10.62, 3.48, 3.14], [11.61, 8.34, 12.82], [7.47, 3.1, 9.26], [3.92, 4.56, 2.79], [4.96, 10.63, 3.21], [4.6, 10.26, 5.5], [5.94, 6.48, 9.3], [10.92, 11.33, 8.02], [7.49, 11.1, 9.26], [11.81, 4.92, 12.45]]}}, "density": {"method": "The volume that VASP's r²SCAN+rVV10 gave after the learned potential's quench.", "known_error": "It was about 4% under the measured density in 32 chalcogenide glasses and films.", "g_per_cm3": 4.31}, "thermal_conductivity": {"method": "Calculated by the harmonic theory of Allen and Feldman, in r²SCAN+rVV10 without spin, by our plane-wave PAW DFT code. That relaxed the cell's atoms again at its volume, to 0.003 eV/Å, and found its force constants by perturbation theory, at 300 eV and Γ. They were interpolated to 4×4×4 wavevectors. The long-ranged forces of the Born charges are left out in this cell, where the filled and empty levels at that k-point, which may be a defect's, lie within 0.5 eV, and the levels there are smeared by 0.05 eV. A mode's diffusivity sums its couplings to the others by the heat flux, and we gave that sum's delta function a Gaussian's standard deviation of 0.36 meV, which is four spacings of the lower half of the modes. The modes have Bose–Einstein statistics, and the structure is frozen at every temperature. Anharmonicity, the long free paths of sound waves, any electrons' heat and a film's interfaces are left out.", "known_error": "It usually reads low, and it failed its check on changes. For about 35 chalcogenide glasses and films at room temperature, it gave a median of about 0.75 of the measured value, and 0.6 to 1.15 for eight in ten. Most bulk selenides read about 0.7, as did Ge₂Sb₂Te₅, the best-measured film, while one laboratory's films and two Te-rich glasses mostly read high. It followed the changes among bulk Ge–Ga–Se glasses, but among like tellurides it did worse than assuming none. Other temperatures are unchecked, and many such glasses soften or crystallise below 600 K.", "at_300_k_w_per_m_k": 0.151, "along_x_y_and_z_at_300_k_w_per_m_k": [0.167, 0.155, 0.133], "by_temperature_w_per_m_k": {"100 K": 0.138, "150 K": 0.146, "200 K": 0.149, "250 K": 0.151, "300 K": 0.151, "400 K": 0.152, "500 K": 0.153, "600 K": 0.153}}, "run_times": ["r²SCAN+rVV10 relaxation, perturbation theory and Allen–Feldman sums in our DFT code (97 atoms): 785 s on 16 vCPUs (AMD EPYC)."]}